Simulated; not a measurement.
{"formula": "Mn3Nb(PO4)6", "space_group": "R3", "property": "Bader charges", "method": {"name": "r²SCAN+U (U = 1.7 eV on Mn), with Bader's analysis of the density", "program": "our DFT code", "known_error": "In our tests on over 100 crystals, our DFT code's and VASP's mean charges of an element differed by 0.01 e in the median, and by about 0.3 e at most, in perchlorates, where our DFT code's match a calculation with all the electrons."}, "notes": ["Sites are numbered by element in the order of the structure's list, and are given only where an element's atoms differ by 0.05 e or more.", "A Bader charge is not an oxidation state: in a salt it's usually smaller, and in an alloy it also counts how the atoms share the space.", "Our own script averages the atoms' charges, and gives any maximum of the density on a bond between two like atoms of a non-metal or metalloid to those atoms.", "Electrons between the atoms, as in an electride, count as an atom's unless the density has a maximum there.", "The remaining notes are on the crystal's structure and ground state.", "r²SCAN+U can choose the wrong magnetic order, or give one to a crystal that really has none."], "caution": "The crystal's structure or ground state is in some doubt; see the notes after the results.", "structure": {"cell": {"a": 8.211, "c": 21.7}, "sites": [["Mn", "3a", 0, 0, 0], ["Mn", "3a", 0, 0, 0.2114], ["Mn", "3a", 0, 0, 0.5069], ["Nb", "3a", 0, 0, 0.7205], ["P", "9b", 0.0046, 0.2909, 0.606], ["P", "9b", 0.0137, 0.7289, 0.1104], ["O", "9b", 0.0784, 0.2177, 0.2606], ["O", "9b", -0.022, 0.7943, 0.7708], ["O", "9b", 0.0825, 0.218, 0.5551], ["O", "9b", 0.018, 0.821, 0.0489], ["O", "9b", 0.1432, 0.4722, 0.3334], ["O", "9b", 0.1946, 0.7383, 0.829], ["O", "9b", 0.1428, 0.5009, 0.6128], ["O", "9b", 0.2107, 0.7631, 0.1231]], "relaxed_in": "r²SCAN+U (U = 1.7 eV on Mn)", "starting_structure": "a calculated one from the Materials Project"}, "values": {"mean_charges_e": {"Mn": 2.17, "Nb": 3.03, "P": 3.9, "O": -1.37}, "charges_of_unlike_sites_e": {"O1": -1.36, "O2": -1.4, "O3": -1.36, "O4": -1.38, "O5": -1.43, "O6": -1.35, "O7": -1.33, "O8": -1.38}, "mean_basin_volumes_Å3": {"Mn": 6.5, "Nb": 8.7, "P": 2.8, "O": 15.2}}, "ground_state": {"method": "r²SCAN+U", "program": "our DFT code", "energy_above_hull_meV_per_atom": 44, "magnetic_order": "ferrimagnetic", "kind_of_order_is_decided_in_this_method": false}, "notes_on_the_results": {"notes": ["The basins leave out 3% of the cell, where the density is under 0.001 electrons per bohr³.", "The remaining notes are on the crystal's structure and ground state.", "The crystal's relaxation moved far from the starting structure.", "The magnetic order is undecided, since the lowest states are too close to rank with confidence.", "The ground state's Fermi level lies less than 0.1 eV below a gap of about 1.8 eV, with 1 hole between them for every 34 atoms. A functional without exact exchange, or a high symmetry, can spread out a carrier that the real crystal traps.", "The crystal comes out as a metal with its U, which suits insulators: a U favours moments, and an order of charges or orbitals that would open a gap can be missed."]}, "run_times": {"this_property": ["Our DFT code, r²SCAN+U single point with Bader charges (34 atoms, 6×6×6 k-mesh, spin-polarised): 2.5 min on 16 vCPUs (AMD EPYC)."]}}